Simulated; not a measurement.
{"formula": "Cu2PdF6", "space_group": "C2/c", "property": "orbital make-up of the electronic states", "method": {"name": "r²SCAN+U (U = 3 eV on Cu), with Löwdin's projections of the states", "program": "our DFT code", "known_error": "In our tests on eleven compounds of Cr to Ni, VASP's U, which acts on other orbitals than our DFT code's, gave the d states 1 to 9 points more of the valence edge, in one made the lowest empty state another band's, and moved the d states' centre up by up to 0.4 eV and the anion's p down by up to 0.6 in the five where those were compared, while another choice of orbitals often changes a share by 10 to 60% of itself."}, "notes": ["Our DFT code projects the states on free atoms' orbitals, made orthogonal by Löwdin's method, and our own script averages over energy, so counts and shares are approximate.", "A shell's centre is the mean energy of the middle 80% of its filled states, over all its element's atoms, and its marks are the means around their 10% and 90% points. Its count includes its share of the bonds, so a formally empty shell has one too.", "What a shell has below the lowest energy that is counted, as in the 2s bands of N, O and F, is left out, so its count can be short.", "Energies are from the valence-band top, and states are counted down to −12 eV. A shell may have gaps between its marks, so its centre is a mean and needn't be a level. Weight in a distant band can pull a mark far out, and the centre too.", "The U lowers the filled states of the shell that it acts on and raises the empty ones, so these figures depend on its size.", "The shares of the highest filled and the lowest empty state are means over any states that are degenerate with them. Those within 0.3 eV can differ, since a flatter band nearby can outweigh that state.", "The rest of the states lies in shells that aren't named, such as most elements' outer s, or in no orbital, as between the atoms. Most metals' empty p shells aren't projected on, so their neighbours' counts and shares take in part of that weight.", "The remaining notes are on the crystal's structure and ground state.", "In our tests on five chlorides and bromides, the gap in r²SCAN with a U was up to 1.5 eV too narrow. We have tested no fluoride, whose gap may be several eV too narrow.", "r²SCAN+U can choose the wrong magnetic order, or give one to a crystal that really has none.", "Where Cu is beyond divalent, the gap and the moments can be false: r²SCAN with a U gave both to LaCuO₃, whose films are paramagnetic metals (Wang et al., arXiv:2504.07369, 2025)."], "caution": "The crystal's structure or ground state is in some doubt; see the notes after the results.", "values": {"filled_shells": {"Cu 3d": {"electrons_per_atom": 9.1, "centre_eV": -4.54, "lower_mark_eV": -7.1, "upper_mark_eV": -2.8}, "Pd 4d": {"electrons_per_atom": 8.4, "centre_eV": -1.45, "lower_mark_eV": -5.7, "upper_mark_eV": -0.3}, "F 2p": {"electrons_per_atom": 5.7, "centre_eV": -4.77, "lower_mark_eV": -7.0, "upper_mark_eV": -2.6}}, "shares_within_0.3_eV_of_the_valence_band_top_percent": {"Pd 4d": 81, "F 2p": 10, "Cu 3d": 1, "the rest": 7}, "shares_within_0.3_eV_of_the_conduction_band_bottom_percent": {"Cu 3d": 67, "F 2p": 20, "Pd 4d": 10, "the rest": 4}, "shares_of_the_highest_filled_state_percent": {"Pd 4d": 78, "F 2p": 11, "Cu 3d": 4, "the rest": 7}, "shares_of_the_lowest_empty_state_percent": {"Cu 3d": 61, "F 2p": 18, "Pd 4d": 16, "the rest": 5}}, "structure": {"cell": {"a": 9.18, "b": 9.107, "c": 6.741, "beta": 115.09}, "sites": [["Cu", "8f", 0.1296, 0.1011, 0.1425], ["Pd", "4e", 0, 0.451, 0.25], ["F", "8f", 0.1003, 0.0708, 0.4622], ["F", "8f", 0.1444, 0.3929, 0.7318], ["F", "8f", 0.14, 0.3041, 0.2046]], "relaxed_in": "r²SCAN+U (U = 3 eV on Cu)", "starting_structure": "a calculated one from the Alexandria database"}, "ground_state": {"method": "r²SCAN+U", "program": "our DFT code", "energy_above_hull_meV_per_atom": 118, "magnetic_order": "antiferromagnetic"}, "notes_on_the_results": {"notes": ["The remaining notes are on the crystal's structure and ground state.", "The crystal's relaxation moved far from the starting structure.", "The electrons with a U may settle in several states, and this is the lowest that a search found in this cell."]}, "run_times": {"this_property": ["Our DFT code, r²SCAN+U single point with density of states (36 atoms, 80 k-points, 378-point k-mesh for the density of states, spin-polarised): 2.6 min on 16 vCPUs (AMD EPYC)."]}}